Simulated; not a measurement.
{"formula": "SrAg2SeS", "space_group": "I4cm", "property": "band gap", "method": {"name": "HSE06, without phonons or spin–orbit coupling, but for the values that name the coupling", "program": "dft", "known_error": "In our tests on 80 compounds of Cu or Ag, HSE06 missed the measured gap by 0.35 eV on average, and was usually too narrow."}, "notes": ["Coordinates of k are in the reciprocal axes of the conventional cell."], "structure": {"cell": {"a": 6.038, "c": 13.814}, "sites": [["Ag", "8c", 0.1653, 0.6653, 0], ["Sr", "4a", 0, 0, 0.189], ["Se", "4a", 0, 0, 0.4047], ["S", "4b", 0.5, 0, 0.1577]], "relaxed_in": "r²SCAN+rVV10", "starting_structure": "a calculated one from the Alexandria database"}, "values": {"band_gap_eV": 1.79, "gap_type": "indirect", "valence_top_at": "zone-boundary point k = (0.5, 0.5, 0)", "conduction_bottom_at": "Γ", "least_direct_gap_eV": 1.83, "least_direct_gap_at": "Γ", "band_gap_with_spin_orbit_eV": 1.77}, "ground_state": {"method": "r²SCAN+rVV10", "program": "dft", "energy_above_hull_meV_per_atom": 126, "band_gap_eV": 1.24, "magnetic_order": "none"}, "notes_on_the_results": {"notes": ["The gap with spin–orbit coupling is HSE06's, less the 0.02 eV that the coupling takes from the gap in r²SCAN on this structure."]}, "run_times": {"this_property": ["HSE06 single point with band energies (10 atoms, 75 k-points, bands at 4 k-points): 36 s on 16 vCPUs (AMD EPYC).", "r²SCAN single point, 2 runs (10 atoms): 11 s (36 k-points) and 17 s (147 k-points) on 4 vCPUs (Intel Xeon).", "r²SCAN single point with band energies, 2 runs (10 atoms, 36 k-points): 19 s (bands at 21 k-points) and 42 s (bands at 40 k-points) on 4 vCPUs (Intel Xeon).", "r²SCAN+SOC single point with band energies (10 atoms, 36 k-points, with a search for the band edges over many further k-points): 24 s on 16 vCPUs (AMD EPYC).", "Together these used 22 vCPU-minutes.", "Of these, the runs added for a study of the band edges with spin–orbit coupling (methods run: r²SCAN, r²SCAN+SOC) used 12 vCPU-minutes.", "A calculation may also rest on runs that weren't added for it."]}}